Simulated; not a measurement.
{"formula": "ErScO2Te", "space_group": "P2_1/m", "property": "Bader charges", "method": {"name": "r²SCAN, with Bader's analysis of the density", "program": "our DFT code", "known_error": "In our tests on ten compounds of lanthanides with 4f in the core, our DFT code's charge on the lanthanide was 0.03 to 0.08 e higher than VASP's, and no other element's differed by more."}, "notes": ["A Bader charge is not an oxidation state: in a salt it's usually smaller, and in an alloy it also counts how the atoms share the space.", "Our own script averages the atoms' charges, and gives any maximum of the density on a bond between two like atoms of a non-metal or metalloid to those atoms.", "The values leave out spin–orbit coupling.", "The remaining notes are on the crystal's structure and ground state.", "Er is calculated as trivalent, with its 4f electrons held in the core, so their moment and levels are left out. Its PAW file is pslibrary's, regenerated with an added f projector that was set by agreement with VASP.", "The gap in r²SCAN is typically 20 to 30% too narrow, by our tests.", "The ground state's values with spin–orbit coupling are our DFT code's without it, plus the changes that VASP finds in r²SCAN, since our DFT code can't add it with our PAW files that hold 4f electrons in the core."], "values": {"mean_charges_e": {"Er": 2.07, "Sc": 2.01, "O": -1.39, "Te": -1.29}, "mean_basin_volumes_Å3": {"Er": 14.0, "Sc": 9.9, "O": 13.3, "Te": 41.3}}, "structure": {"cell": {"a": 6.579, "b": 3.959, "c": 7.397, "beta": 107.83}, "sites": [["Er", "2e", 0.1739, 0.25, 0.4258], ["Sc", "2e", 0.1451, 0.25, 0.9134], ["O", "2e", 0.9812, 0.25, 0.6286], ["O", "2e", 0.9838, 0.25, 0.1122], ["Te", "2e", 0.542, 0.25, 0.2479]], "relaxed_in": "r²SCAN", "starting_structure": "a calculated one from the Alexandria database"}, "ground_state": {"method": "r²SCAN", "program": "our DFT code", "energy_above_hull_meV_per_atom": 0, "magnetic_order_without_4f_moments": "none"}, "run_times": {"this_property": ["Our DFT code, r²SCAN single point with Bader charges (10 atoms, 210 k-points): 34 s on 4 vCPUs (Intel Xeon)."]}}